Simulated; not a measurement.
{"formula": "YHf3Fe8", "space_group": "R3m", "property": "magnetic ground state among collinear orders", "method": {"name": "r²SCAN", "program": "dft", "known_error": "On metals of V to Ni other than oxides and halides in our tests, it told rightly whether a magnet has a net moment or is an antiferromagnet in 82 of 96, made strong magnets' net moments 14% too large on average, and gave moments to 13 of 22 that have no magnetic order. Its competing phases and elements may have used any of our builds. Put on one zero, their energies agreed within 0.13 meV per atom in nine of ten, but about one magnetic run in fifty ended in another state."}, "notes": ["The moments are spins alone, and a site's is that within a sphere whose radius is about 0.4 of its atom's shortest bond.", "A label such as Hf1 counts that element's sites, in the structure's order.", "The values with spin–orbit coupling rest on a further run, with no atom moved and the spins started along c. All the others leave it out.", "The polarisation is averaged over about 0.1 eV.", "Moments that are too large can reverse the polarisation's sign, as they do in iron.", "r²SCAN puts the magnetic metals Cr, Fe and Co too low in energy beside many of their compounds, so one that has been made can seem unstable, most of all where that element is among its competing phases.", "In our tests r²SCAN made most magnetic metals' net moments too large, a few by over half. A weak moment can be several times too large, and even a large one may not be real."], "caution": "Some of these results are doubtful; see the notes after them.", "values": {"magnetic_order": "ferrimagnetic", "kind_of_order_is_decided_in_this_method": true, "net_moment_μB_per_formula_unit": 14.44, "magnetisation_T": 0.94, "site_moments_μB": {"Y": -0.44, "Hf1": -0.65, "Hf2": -0.6, "Hf3": -0.72, "Fe1": 2.52, "Fe2": 2.48, "Fe3": 2.5, "Fe4": 2.49}, "spin_polarisation_at_fermi_level_percent": 5, "with_spin_orbit": {"sizes_of_spin_moments_μB": {"Y": 0.44, "Hf": {"from": 0.6, "to": 0.71}, "Fe": 2.49}, "net_spin_moment_μB_per_formula_unit": 14.48}, "without_it_on_the_same_k_points": {"sizes_of_spin_moments_μB": {"Y": 0.44, "Hf": {"from": 0.6, "to": 0.72}, "Fe": 2.5}, "net_spin_moment_μB_per_formula_unit": 14.46}, "list_of_orders": [{"order": "parallel spins on Fe1, Fe2, Fe3 and Fe4 with Hf1, Hf2 and Hf3 opposed", "energy_meV_per_magnetic_atom": 0}, {"order": "spins opposed in none of the Fe2–Fe3 pairs at 2.49 Å, none of the Fe2–Fe4 pairs at 2.49 Å, none of the Fe1–Fe4 pairs at 2.54 Å and all of the Fe1–Fe3 pairs at 2.55 Å", "energy_meV_per_magnetic_atom": 85}, {"order": "spins opposed in all of the Fe2–Fe3 pairs at 2.49 Å, none of the Fe2–Fe4 pairs at 2.49 Å, none of the Fe1–Fe4 pairs at 2.54 Å and none of the Fe1–Fe3 pairs at 2.55 Å", "energy_meV_per_magnetic_atom": 88}]}, "structure": {"cell": {"a": 5.026, "c": 24.656}, "sites": [["Y", "3a", 0, 0, 0], ["Hf", "3a", 0, 0, 0.126], ["Hf", "3a", 0, 0, 0.4999], ["Hf", "3a", 0, 0, 0.6234], ["Fe", "3a", 0, 0, 0.3123], ["Fe", "3a", 0, 0, 0.8126], ["Fe", "9b", 0.166, 0.834, 0.3976], ["Fe", "9b", 0.1675, 0.8325, 0.8942]], "relaxed_in": "r²SCAN", "starting_structure": "a calculated one from the Alexandria database"}, "ground_state": {"method": "r²SCAN", "program": "dft", "energy_above_hull_meV_per_atom": 32}, "notes_on_the_results": {"notes": ["By their coarse meshes of k-points, the list's energies can be several meV off.", "This is the lowest state found from 20 collinear starts. The list's distances and energies, per Fe, are from rougher runs with fewer k-points, on the structure relaxed from parallel spins. With the two compared states relaxed and with the full k-points, the best other state of short period whose large spins aren't parallel (spins opposed in all of the Fe2–Fe3 pairs at 2.49 Å, none of Fe2–Fe4 at 2.49 Å, none of Fe1–Fe4 at 2.54 Å and all of Fe1–Fe3 at 2.55 Å) lies 135 meV per Fe higher. An order that turns over less often, as with two layers up and two down, or unevenly, as with one spin in four, lies closer to parallel spins, at +76 meV per Fe with the full k-points, but isn't counted as the best other state. At least one more order whose period is longer than the shortest in its direction lies closer too, and isn't counted either. The list leaves out further states, from +90 up."]}}